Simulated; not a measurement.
{"title": "The binding of Mn–O pairs in fcc-Co", "host": {"structure": "face-centred cubic", "space_group": "Fm-3m (225)", "sites_in_the_supercell": 108, "its_shortest_side_Å": 10.5}, "method": "Plane-wave PAW DFT in VASP 6.6.1, at 0 K and with no zero-point energy, in one periodic supercell of the ideal crystal. The learned potential PET-MAD proposed starts, and r²SCAN relaxed them. PBEsol and RPBE are single points on those structures, scaled to each one's own volume, and might themselves prefer others. All three share r²SCAN's corrections for a denser k-mesh and for elastic images. Relaxations were at a fixed lattice, at 420 eV on a 2×2×2 shifted mesh. The pairs' began shaken, and any symmetry that they nearly ended with was then made exact. The guests' values are from final single points at 500 eV, on a 4×4×4 shifted mesh, with Gaussian smearing of 0.2 eV extrapolated to none. The denser mesh is 6×6×6 shifted, with r²SCAN's density held, so VASP warns of its stress and forces, which aren't used. The potential relaxed 33 placings of the pair, and r²SCAN 5 of those: the nearest few, and the potential's lowest. So a lower form, or a bound one further apart, can have been missed. Sites are compared without the correction for images, with a replaced atom going to the bulk. The host is ferromagnetic, and a negative moment is opposed to it. Alone, Mn started with a moment each way. In a pair, each moment started the way that was lower alone.", "definitions": "A binding energy is the total energy of the two lone guests' cells, less that of the pair's cell and the perfect one, so it's positive where they attract. It's corrected for each cell's elastic energy with its periodic images, by point dipoles in an anisotropic continuum, from r²SCAN's stresses and stiffness in all three methods. Each guest is on the site that r²SCAN found lowest for it alone, of those listed as tried, and may shift in a pair. Only the lowest place of each sort is given, and another, such as a second kind of void, can lie within 0.03 eV. The host lacks only the atoms that the guests replace. No further vacancy, antisite or third guest takes part, and nothing precipitates, though any of those may lie far lower. Spins are collinear, with no spin–orbit coupling. A relaxation volume is that by which the free crystal would swell, and a moment is that in the atom's own sphere. A guest's neighbours are the host's atoms up to 0.35 Å beyond its nearest. A lone guest's offset of under 0.1 Å from its site may only be left from a shaken start.", "lab_check": "Pairs of a substitutional and an interstitial guest missed our mark against measurements. For O with Ti, V and Ta in Nb, r²SCAN binds too weakly by 0.19, 0.14 and 0.24 eV (27, 25 and 80%), so its mean error is 37% of their mean binding, where the mark was 30%. The signs and the order are right. Those measurements (Lauf and Altstetter, Acta Metall. 27, 1979) rest on a model of trapping in alloys of a few per cent. No other host, and no interstitial but O, was checked.", "known_errors": "The cell's size is probably the largest error. Going from 108 to 256 atoms moved r²SCAN's binding energy of the closest pair by 0.004 eV (2%) for Al–Al in Cu and 0.005 (10%) for Cu–Cu in Al, but by 0.08 (48%) for Ti–O in Al, whose greatest fell by 0.06 (60%). So one of under about 0.1 eV may be the cell's, even where the methods agree. Relaxing at the coarser settings can leave 0.02 eV, which is 20% of a weak binding of 0.1 eV. In five cases, denser meshes moved r²SCAN's by up to 0.024 eV (at most 14% of a case's largest), and the other two methods', with the shared correction, by up to 0.04 (at most 42%). In two, a higher cutoff with harder datasets moved them by up to 0.008 eV (5%). Those tests moved a lone guest's relaxation volume by up to 1.3 Å³ (20%). A harder search with the same potential, from another seed, found no lower pair in 6 of 6 cases. All these tests were in Al or Cu, but for one of the self-consistent mesh in Mo. Halving the smearing moves a binding energy by 0.005 eV on average (5% of a weak one), and by up to 0.025. No second code has repeated these values.", "host's_volume_per_atom_Å³": {"r²SCAN": 10.84, "PBEsol": 10.37, "RPBE": 11.2}, "lone_guests_in_r²SCAN": {"Mn": {"site": "in place of Co", "neighbours_Å": "12 Co at 2.53", "off_its_site_Å": 0.0, "Bader_charge": 0.49, "moment_μB": 3.44, "relaxation_volume_Å³": 2.7, "principal_elastic_dipoles_eV": [3.6, 3.6, 3.6]}, "O": {"site": "between the sites", "other_sites_tried_eV_above_it": {"off-centre in a vacancy of Co": 0.71}, "neighbours_Å": "6 Co at 1.93", "Bader_charge": -1.16, "moment_μB": 0.17, "relaxation_volume_Å³": 9.8, "principal_elastic_dipoles_eV": [12.8, 12.8, 12.8]}}, "pairs": [{"distance_Å": 1.84, "binding_energy_eV": {"r²SCAN": -0.851, "PBEsol": -0.364, "RPBE": -0.372}, "of_which_the_corrections_eV": {"for_images": 0.025, "to_the_densest_mesh": 0.027}, "r²SCAN": {"shared_neighbours": 3, "change_in_relaxation_volume_Å³": 1.0, "host's_largest_move_Å": 0.35, "Mn": {"neighbours_Å": "3 Co at 2.50, 6 Co at 2.56, 3 Co at 2.77", "off_its_site_Å": 0.04, "Bader_charge": 0.7, "moment_μB": 3.26}, "O": {"neighbours_Å": "3 Co at 1.80", "Bader_charge": -1.07, "moment_μB": 0.08}}}, {"distance_Å": 1.94, "binding_energy_eV": {"r²SCAN": 0.287, "PBEsol": 0.3, "RPBE": 0.221}, "of_which_the_corrections_eV": {"for_images": 0.013, "to_the_densest_mesh": 0.005}, "r²SCAN": {"shared_neighbours": 4, "change_in_relaxation_volume_Å³": -0.1, "host's_largest_move_Å": 0.19, "Mn": {"neighbours_Å": "4 Co at 2.47, 4 Co at 2.55, 4 Co at 2.71", "off_its_site_Å": 0.13, "Bader_charge": 0.63, "moment_μB": 3.43}, "O": {"neighbours_Å": "1 Co at 1.90, 4 Co at 1.94", "Bader_charge": -1.19, "moment_μB": 0.14}}}, {"distance_Å": 3.09, "binding_energy_eV": {"r²SCAN": 0.008, "PBEsol": -0.018, "RPBE": -0.014}, "of_which_the_corrections_eV": {"for_images": 0.014, "to_the_densest_mesh": 0.004}, "r²SCAN": {"shared_neighbours": 3, "change_in_relaxation_volume_Å³": 0.1, "host's_largest_move_Å": 0.17, "Mn": {"neighbours_Å": "3 Co at 2.49, 6 Co at 2.54, 3 Co at 2.56", "off_its_site_Å": 0.06, "Bader_charge": 0.49, "moment_μB": 3.48}, "O": {"neighbours_Å": "3 Co at 1.92, 3 Co at 1.93", "Bader_charge": -1.16, "moment_μB": 0.18}}}, {"distance_Å": 3.98, "binding_energy_eV": {"r²SCAN": -0.011, "PBEsol": -0.023, "RPBE": -0.032}, "of_which_the_corrections_eV": {"for_images": 0.012, "to_the_densest_mesh": 0.006}, "r²SCAN": {"shared_neighbours": 1, "change_in_relaxation_volume_Å³": 0.1, "host's_largest_move_Å": 0.17, "Mn": {"neighbours_Å": "1 Co at 2.43, 1 Co at 2.49, 2 Co at 2.51, 3 Co at 2.52, 1 Co at 2.53, 2 Co at 2.55, 2 Co at 2.56", "off_its_site_Å": 0.05, "Bader_charge": 0.49, "moment_μB": 3.42}, "O": {"neighbours_Å": "3 Co at 1.92, 3 Co at 1.93", "Bader_charge": -1.16, "moment_μB": 0.17}}}], "greatest_binding_energy_of_these_eV": {"r²SCAN": 0.287, "PBEsol": 0.3, "RPBE": 0.221}, "the_methods'_agreement": {"r²SCAN's_lowest_form_within_0.15_Å_of_the_closest": "attracts in r²SCAN, PBEsol and RPBE", "each_method's_lowest_form": "attracts in r²SCAN, PBEsol and RPBE", "methods_that_prefer_another_form_than_r²SCAN's_by_over_0.02_eV": "none"}, "pairing_constant": {"about": "The number of pairs over the product of the lone guests' numbers, all three counted per host atom, in a dilute solution at equilibrium. It's summed over the listed forms that bind, each by its number of orientations, and has no vibrational or magnetic entropy, so it's good only to an order of magnitude at best. It's less sure where a lone guest rattles on its site, as F does in Cu, whose 24 orientations could as well count as one. The guests may not move fast enough to reach it.", "log10_at_100_°C": {"r²SCAN": 4.7, "PBEsol": 4.8, "RPBE": 3.8}, "log10_at_400_°C": {"r²SCAN": 2.9, "PBEsol": 3.0, "RPBE": 2.4}}, "atoms_near_r²SCAN's_lowest_pair_Å": "Mn 0.00 0.00 0.00; O 0.00 0.00 1.94; Co 0.00 0.00 3.83; Co -1.94 0.00 1.89; Co 0.00 1.94 1.89; Co 1.94 0.00 1.89; Co 0.00 -1.94 1.89; Co -1.81 0.00 -1.68; Co 0.00 1.81 -1.68; Co 1.81 0.00 -1.68; Co 0.00 -1.81 -1.68; Co -1.80 1.80 0.11; Co 1.80 1.80 0.11; Co -1.80 -1.80 0.11; Co 1.80 -1.80 0.11; Co -1.78 1.78 3.67; Co 1.78 1.78 3.67; Co -1.78 -1.78 3.67; Co 1.78 -1.78 3.67; Co 0.00 0.00 -3.36", "doubts": ["r²SCAN overstates cobalt's moment, which may shift these energies. In this host it often binds close pairs with C or N far more strongly than the other two methods, by enough to change the sign.", "Some of these results are doubtful; see the notes after them."], "notes_on_the_results": {"doubts": ["The methods' moments differ by over 1 μB in the pair at 1.94 Å. r²SCAN tends to overstate moments in metals, but any of them may also have missed its lowest state."]}, "run_times": ["a reference's energy against its size, by r²SCAN in VASP (1 atoms): 170 s on 32 vCPUs (AMD EPYC).", "a reference's energy against its size, by PBEsol in VASP (1 atoms): 71 s on 32 vCPUs (AMD EPYC).", "a reference's energy against its size, by RPBE in VASP (1 atoms): 87 s on 32 vCPUs (AMD EPYC).", "a relaxation by r²SCAN at the quick settings, in VASP, 15 runs (108 to 109 atoms): 1,500 to 13,339 s each on 32 vCPUs (AMD EPYC, Intel Xeon).", "the strained host, for its stiffness, by r²SCAN in VASP, 6 runs (1 atoms): 1,172 to 3,256 s each on 32 vCPUs (AMD EPYC).", "tests of the perfect cell for a distortion and a moment, by r²SCAN in VASP (108 atoms): 7,159 s on 32 vCPUs (AMD EPYC).", "a single point by r²SCAN at the final settings, and on a denser mesh with its density held, in VASP, 9 runs (108 to 109 atoms): 2,373 to 21,517 s each on 32 vCPUs (AMD EPYC, Intel Xeon).", "a search with the learned potential PET-MAD, 6 runs: 27 to 152 s each on 8 vCPUs (AMD EPYC, Intel Xeon).", "a single point by PBEsol at the final settings, in VASP, 7 runs (108 to 109 atoms): 699 to 9,005 s each on 32 vCPUs (AMD EPYC).", "a single point by RPBE at the final settings, in VASP, 7 runs (108 to 109 atoms): 749 to 7,650 s each on 32 vCPUs (AMD EPYC)."]}